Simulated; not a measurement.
{"formula": "Y2ZrFe9", "space_group": "R-3m", "property": "magnetic moments under pressure", "method": {"name": "r²SCAN, from cells of slightly less and more volume with the shape and atoms relaxed, at 0 K", "program": "dft", "known_error": "In our tests of r²SCAN on three strongly magnetic metals, the net moment's fall with pressure was within 12% of the measured one in two of them, but three times too small in YFe₂, and in 29 crystals whose d ln m/d ln V was 1 or more, another meta-GGA found no magnetic order in half, and typically differed by a factor of two in the rest."}, "notes": ["The remaining notes are on the crystal's structure and ground state.", "r²SCAN puts the magnetic metals Cr, Fe and Co too low in energy beside many of their compounds, so one that has been made can seem unstable, most of all where that element is among its competing phases.", "r²SCAN can give a metal moments that are too large, or that the real one lacks, and can choose the wrong order."], "values": {"log_moment_slope_with_log_volume": 0.84, "hydrostatic_bulk_modulus_GPa": 113}, "structure": {"cell": {"a": 5.093, "c": 24.447}, "sites": [["Y", "6c", 0, 0, 0.1415], ["Zr", "3a", 0, 0, 0], ["Fe", "3b", 0, 0, 0.5], ["Fe", "6c", 0, 0, 0.3326], ["Fe", "18h", 0.1659, 0.8341, 0.4133]], "relaxed_in": "r²SCAN", "starting_structure": "a calculated one from the Alexandria database"}, "ground_state": {"method": "r²SCAN", "program": "dft", "energy_above_hull_meV_per_atom": 77, "magnetic_order": "ferrimagnetic"}, "notes_on_the_results": {"notes": ["With 2% less and more volume (steps of 0.02 in ln V), and the shape and atoms relaxed, in the same magnetic order, the pressure changes by +2.35 and −2.17 GPa, which is a bulk modulus of 113 GPa. Each 1% of volume changes a by 0.38% and c by 0.23%.", "The integral of the spin density's size, which is 2.39 μB per atom, changes by −1.70% when squeezed and by +1.65% when stretched, so d ln m/d ln V is 0.84. The net moment changes by −0.226 and +0.212 μB per formula unit."]}, "run_times": {"this_property": ["r²SCAN relaxation in a fixed cell, 5 runs (12 atoms, 500 k-points, spin-polarised): from 11 s (2 steps) to 61 s (4 steps) on 16 vCPUs, summing to 3.1 min."]}}